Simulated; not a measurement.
{"formula": "WBrCl3", "space_group": "P-1", "property": "magnetic ground state among collinear orders", "method": {"name": "r²SCAN+U+rVV10 (U = 3 eV on W)", "program": "dft", "known_error": "On oxides and halides with a U in our tests, it told rightly whether a magnet has a net moment or is an antiferromagnet in 158 of 184, missed measured ordered moments by 0.3 μB on average, and gave an order to 10 of 11 that really have none. Its competing phases and elements may have used any of our builds. Put on one zero, their energies agreed within 0.13 meV per atom in nine of ten, but about one magnetic run in fifty ended in another state."}, "notes": ["The moments are spins alone, and a site's is that within a sphere whose radius is about 0.4 of its atom's shortest bond. That holds only a third to three quarters of a 4d or 5d ion's spin.", "The values with spin–orbit coupling rest on a further run, with no atom moved and the spins started along c. All the others leave it out.", "The magnetic orders were compared without spin–orbit coupling, which is strong on W, and can change which is lowest.", "With a U, an order of the d orbitals can distort a crystal far more than it really does."], "caution": "Some of these results are doubtful; see the notes after them.", "values": {"magnetic_order": "antiferromagnetic", "kind_of_order_is_decided_in_this_method": true, "net_moment_μB_per_formula_unit": 0.0, "site_moments_μB": {"W": [1.22, -1.22]}, "with_spin_orbit": {"sizes_of_spin_moments_μB": {"W": 1.19}}, "without_it_on_the_same_k_points": {"sizes_of_spin_moments_μB": {"W": 1.22}}, "list_of_orders": [{"order": "the ground state's order (spins opposed in all of the W–W pairs at 3.57 Å, none at 3.81 Å, half at 5.87 Å and half at 6.00 Å)", "energy_meV_per_magnetic_atom": -28}, {"order": "spins opposed in all of the W–W pairs at 3.57 Å, all at 3.81 Å, all at 5.87 Å and all at 6.00 Å", "energy_meV_per_magnetic_atom": -15.8}, {"order": "spins opposed in all of the W–W pairs at 3.57 Å, all at 3.81 Å, none at 5.87 Å and all at 6.00 Å", "energy_meV_per_magnetic_atom": -3.2}, {"order": "spins opposed in all of the W–W pairs at 3.57 Å, all at 3.81 Å, none at 5.87 Å and none at 6.00 Å", "energy_meV_per_magnetic_atom": -2.0}, {"order": "parallel spins", "energy_meV_per_magnetic_atom": 0}]}, "structure": {"cell": {"a": 6.87, "b": 6.983, "c": 6.991, "alpha": 103.6, "beta": 115.73, "gamma": 108.1}, "sites": [["W", "2i", 0.2418, 0.0008, 0.2425], ["Br", "2i", 0.4827, 0.1896, 0.7014], ["Cl", "2i", 0.0144, 0.817, 0.8043], ["Cl", "2i", 0.0382, 0.2975, 0.7678], ["Cl", "2i", 0.4698, 0.705, 0.7435]], "relaxed_in": "r²SCAN+U+rVV10 (U = 3 eV on W)", "starting_structure": "a calculated one, made by putting other elements into a structure from the Materials Project or the Crystallography Open Database and relaxing it with the learned potential PET-OMat"}, "ground_state": {"method": "r²SCAN+U+rVV10", "program": "dft", "energy_above_hull_meV_per_atom": 30}, "notes_on_the_results": {"notes": ["By their coarse meshes of k-points, the list's energies can be several meV off.", "The crystal's relaxation began in space group C2/m with 10 atoms in the primitive cell, and didn't keep that symmetry.", "Spins are opposed in all of the W–W pairs at 3.57 Å and in none at 3.81 Å. The spins form (100) layers 2.6 to 2.8 Å apart, two up and two down.", "This is the lowest state found from 23 collinear starts. The list's distances and energies, per W, are from rougher runs with fewer k-points, on one structure close to the final one. With the two compared states relaxed and with the full k-points, this state lies 22 meV per W below parallel spins. The list leaves out further states, from +0.9 up.", "The electrons with a U may settle in several states, and this is the lowest that a search found in this cell. The orbitals with a U have less symmetry than the starting structure, and the atoms were free to follow. A run that starts from free atoms' orbitals, with high parallel spins, ends instead in a metal. That lies 7 meV per atom above the lowest state that a search of the orbitals finds, with both on a starting guess that a learned potential had relaxed and DFT hadn't.", "A U works against bonds between atoms of Mo or W, and favours moments in their place. In our tests the U stretched the Mo–Mo pairs of four halides 0.6 to 0.7 Å beyond their measured lengths, which r²SCAN alone missed by 0.2 to 0.3. It stretched two other crystals' by 0.2, and left several as they were. In this crystal, atoms of Mo or W have moments, and their polyhedra share edges or faces. Not all such neighbours really bond. But if these do, their moments, their couplings and the gap may be false, and a form with shorter bonds may be more stable.", "The gap in r²SCAN+U+rVV10 may be too narrow, but a U on Mo or W can also open a gap in a crystal that is really a metal."]}}